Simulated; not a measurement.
{"formula": "MgCo3O(PO4)3", "space_group": "P-1", "property": "relaxed structure and formation energy", "method": {"name": "r²SCAN+U (U = 2.3 eV on Co)", "program": "dft", "known_error": "On oxides and halides with a U in our tests, it missed measured formation enthalpies by 0.03 eV per atom and volumes by 1% on average. Its competing phases and elements may have used any of our builds. Put on one zero, their energies agreed within 0.13 meV per atom in nine of ten, but about one magnetic run in fifty ended in another state."}, "notes": ["DFT took every step of the relaxation. No distortion of lower symmetry was looked for, except any that an order of spins or orbitals brings, so the crystal may be unstable against one.", "The hull is built from a list of measured and predicted phases of these elements, in the same method. Most of those were relaxed by a learned potential and then loosely by DFT, which in a few left the potential's cell as it was.", "The energies of the metals with a U, and of O₂, F₂ and Cl₂, each have a shift that is fitted to measured formation enthalpies.", "A label such as Co1 counts that element's sites, in the structure's order.", "The formation energy is relative to hcp Mg, Co's fitted energy, black P (measured enthalpies usually start from red P or else from white P, which lies higher) and O₂'s fitted energy.", "Its gap is called direct or indirect in the zone of the magnetic cell, which is twice as large as the crystal's primitive cell and folds its bands.", "In our tests on oxides, the gap in r²SCAN with a U missed measured ones by 0.5 eV on average, and was about as often too wide as too narrow.", "r²SCAN+U can choose the wrong magnetic order, or give one to a crystal that really has none.", "With a U, an order of the d orbitals can distort a crystal far more than it really does."], "caution": "Some of these results are doubtful; see the notes after them.", "structure": {"cell": {"a": 6.227, "b": 7.447, "c": 9.821, "alpha": 80.15, "beta": 85.13, "gamma": 89.53}, "sites": [["Mg", "2i", 0.239, 0.3685, 0.1743], ["Co", "1a", 0, 0, 0], ["Co", "1d", 0.5, 0, 0], ["Co", "2i", 0.2113, 0.7997, 0.5731], ["Co", "2i", 0.2572, 0.3483, 0.7926], ["P", "2i", 0.2427, 0.7293, 0.2413], ["P", "2i", 0.2573, 0.6794, 0.8861], ["P", "2i", 0.2634, 0.2137, 0.4998], ["O", "2i", 0.0534, 0.7961, 0.9084], ["O", "2i", 0.0541, 0.6235, 0.2012], ["O", "2i", 0.1121, 0.2738, 0.3823], ["O", "2i", 0.1671, 0.0347, 0.5901], ["O", "2i", 0.2178, 0.7636, 0.3877], ["O", "2i", 0.2391, 0.6307, 0.7402], ["O", "2i", 0.2431, 0.4877, 0.9729], ["O", "2i", 0.2613, 0.1186, 0.9076], ["O", "2i", 0.2658, 0.9128, 0.1384], ["O", "2i", 0.2709, 0.3521, 0.5972], ["O", "2i", 0.4302, 0.5998, 0.2148], ["O", "2i", 0.4713, 0.7747, 0.8933], ["O", "2i", 0.4796, 0.1816, 0.4273]], "relaxed_in": "r²SCAN+U (U = 2.3 eV on Co)", "before_relaxation": {"source": "a calculated one from the Materials Project", "space_group": "P2_1/m", "cell": {"a": 7.521, "b": 6.286, "c": 10.047, "beta": 100.39}, "sites": [["Mg", "2e", 0.3691, 0.25, 0.8213], ["Co", "2a", 0, 0, 0], ["Co", "2e", 0.3508, 0.25, 0.202], ["Co", "2e", 0.7901, 0.25, 0.4322], ["P", "2e", 0.221, 0.25, 0.4961], ["P", "2e", 0.6821, 0.25, 0.1115], ["P", "2e", 0.7333, 0.25, 0.7616], ["O", "2e", 0.0241, 0.25, 0.4124], ["O", "2e", 0.1243, 0.25, 0.0928], ["O", "2e", 0.3472, 0.25, 0.393], ["O", "2e", 0.4913, 0.25, 0.0222], ["O", "2e", 0.6299, 0.25, 0.2544], ["O", "2e", 0.7821, 0.25, 0.6212], ["O", "2e", 0.9112, 0.25, 0.8696], ["O", "4f", 0.211, 0.541, 0.901], ["O", "4f", 0.2533, 0.0594, 0.5949], ["O", "4f", 0.389, 0.5618, 0.2113]]}}, "values": {"formation_energy_eV_per_atom": -2.038, "energy_above_hull_meV_per_atom": 78, "band_gap_eV": 1.03, "gap_is_direct": false, "least_direct_gap_eV": 1.04, "density_g_per_cm3": 3.73, "volume_Å3_per_atom": 11.18, "magnetic_order": "antiferromagnetic", "kind_of_order_is_decided_in_this_method": false, "net_moment_μB_per_formula_unit": 0.0, "dimensions_of_bonding": 3, "is_polar": false, "nearest_neighbours_Å": {"P–O": 1.5, "Co–O": 1.8, "Mg–O": 2.02}, "neighbours": {"Mg": "6 O at 2.02 to 2.47 Å", "Co1": "6 O (2 at 1.91, 2 at 1.94 and 2 at 2.25 Å) [CoO₆ octahedron, uneven bonds, angles 73 to 107°]", "Co2 and Co4": "6 O at 1.88 to 2.20 Å [CoO₆ octahedron, uneven bonds, angles 67 to 117°]", "Co3": "5 O at 1.80 to 2.08 Å [distorted CoO₅ trigonal bipyramid]", "P1, P2 and P3": "4 O at 1.50 to 1.56 Å", "O1, O2 and O11": "1 P at 1.53 to 1.55 Å, 1 Co at 1.91 to 1.98 Å and 1 Mg at 2.21 to 2.47 Å", "O3, O7 and O12": "1 P at 1.53 to 1.56 Å, 1 Co at 2.08 to 2.20 Å and 1 Mg at 2.02 to 2.20 Å", "O4, O5, O10 and O13": "1 P at 1.50 to 1.56 Å and 1 Co at 1.80 to 1.93 Å (P–O–Co 130 to 175°)", "O6": "1 P at 1.55 Å and 2 Co at 1.91 and 2.08 Å", "O8": "3 Co (1 at 1.88 and 2 at 1.94 Å)", "O9": "1 P at 1.55 Å and 2 Co at 1.94 and 2.25 Å"}, "shortest_distances_of_other_pairs_Å": {"Co–Co": 3.11, "Mg–Co": 3.66}, "lowest_mixture_of_other_formulas": [{"formula": "MgCo2(PO4)2", "space_group": "P2_1/c", "share_of_atoms": 0.65, "formation_energy_eV_per_atom": -2.353, "structure_is_from": "the Materials Project"}, {"formula": "Co2P2O7", "space_group": "P2_1/c", "share_of_atoms": 0.275, "formation_energy_eV_per_atom": -2.133, "structure_is_from": "the Materials Project"}, {"formula": "O2", "share_of_atoms": 0.075}], "energy_above_that_mixture_meV_per_atom": 78}, "notes_on_the_results": {"notes": ["The crystal's relaxation began in space group P2_1/m with 40 atoms in the primitive cell, and didn't keep that symmetry.", "Through its 6 O, Mg shares an edge with 1 P, and corners with 6 Co and 4 P. Through their 6 O, Co1 and Co2 each share edges with 2 Co, and corners with 2 Mg, 2 Co (Co–O–Co 122 to 128°) and 4 P. Through its 5 O, Co3 shares corners with 1 Mg, 1 Co (Co–O–Co 135°) and 5 P. Through its 6 O, Co4 shares an edge with 1 P, and corners with 3 Mg, 3 Co (Co–O–Co 122 to 135°) and 3 P. Through its 4 O, P1 shares an edge with 1 Mg, and corners with 5 Co. Through its 4 O, P2 shares an edge with 1 Co, and corners with 3 Mg and 3 Co. Through its 4 O, P3 shares corners with 1 Mg and 4 Co.", "No other structure of this formula was found to lie lower.", "Occupations of the d shells' natural orbitals, out of 1 for each spin, with U = 2.3 eV on Co: Co1, majority 1.00, 0.99 × 3, 0.60 and minority 0.99 × 2, 0.29, 0.12, 0.10; Co2, majority 1.00 × 2, 0.99 × 2, 0.62 and minority 0.99, 0.98, 0.25, 0.16, 0.08; Co4, majority 1.00 × 2, 0.99 × 2, 0.98 and minority 0.99, 0.32, 0.29, 0.16, 0.14; Co3, majority 1.00 × 2, 0.99 × 3 and minority 1.00, 0.31, 0.23, 0.18, 0.15.", "The electrons with a U may settle in several states, and this is the lowest that a search found in this cell. The orbitals with a U have less symmetry than the starting structure, and the atoms were free to follow."]}, "run_times": {"relaxation_and_ground_state": ["The learned potential PET-OMat, first guess at the structure, which DFT may not use (40 atoms): 13 s on 4 vCPUs (Intel Xeon).", "r²SCAN+U single point, 181 runs: from 7 s (40 atoms, 36 k-points, light settings) to 6.3 min (80 atoms, 45 k-points, spin-polarised) on 16 vCPUs, summing to 1.7 h.", "r²SCAN+U search for the lowest filling of the orbitals, 2 runs (40 atoms, 8 k-points, spin-polarised, light settings): 9.7 to 22 min each on 4 vCPUs.", "r²SCAN+U search for the lowest filling of the orbitals, 3 runs (spin-polarised, light settings): from 78 s (80 atoms, 8 k-points) to 3.8 min (40 atoms, 8 k-points) on 16 vCPUs (AMD EPYC), summing to 6.8 min.", "r²SCAN+U relaxation, 20 runs: from 24 s (40 atoms, 48 k-points, 9 steps) to 10 min (80 atoms, 24 k-points, spin-polarised, 13 steps) on 16 vCPUs, summing to 48 min.", "r²SCAN+U single point with band energies, 2 runs (80 atoms, 45 k-points, spin-polarised): 2.4 min (bands at 23 k-points) and 3.7 min (bands at 70 k-points) on 16 vCPUs (AMD EPYC).", "Together these used 46 vCPU-hours."]}}